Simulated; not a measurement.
{"formula": "KNiInF6", "space_group": "P-31c", "property": "refractive index and optical absorption", "method": {"name": "r²SCAN+U by independent particles, moved to HSE06's gap, without excitons, local fields, phonons or spin–orbit coupling", "program": "dft", "known_error": "We have no test on magnets, and in our tests on 54 other crystals with direct gaps over 1.2 eV, it missed the refractive index measured below the gap by 3% on average."}, "notes": ["In a magnet one shift for all transitions is crude, and those within an ion's own shell, which colour many such crystals, are missing.", "Spin–orbit coupling, which is left out, may change the gap and this spectrum.", "The onsets share the error of HSE06's gap. In our tests on 44 magnetic insulators of 3d metals, HSE06 missed the measured gap, mostly an edge of absorption, by 0.7 eV on average, and was usually too wide.", "The remaining notes are on the crystal's structure and ground state.", "In our tests on five chlorides and bromides, the gap in r²SCAN with a U was up to 1.5 eV too narrow. We have tested no fluoride, whose gap may be several eV too narrow.", "r²SCAN+U can choose the wrong magnetic order, or give one to a crystal that really has none."], "caution": "The crystal's structure or ground state is in some doubt; see the notes after the results.", "values": {"refractive_index_at_long_wavelengths": 1.43, "electronic_permittivity": 2.05, "refractive_index_at_589_nm": 1.44, "refractive_index_at_589_nm_by_polarisation": {"across c": 1.45, "along c": 1.42}, "birefringence_at_long_wavelengths": 0.021, "birefringence_at_589_nm": 0.022, "abbe_number": 72, "onset_of_direct_absorption_at_1_per_μm_eV": 6.4, "onset_above_band_gap_eV": 0.72, "onset_of_direct_absorption_at_10_per_μm_eV": 7.83, "direct_absorption_at_589_nm_per_μm": 0, "efficiency_of_an_ideal_solar_cell_0.5_μm_thick_by_direct_absorption_percent": 0.0}, "structure": {"cell": {"a": 5.459, "c": 11.331}, "sites": [["K", "2b", 0, 0, 0], ["In", "2c", "1/3", "2/3", 0.25], ["Ni", "2d", "2/3", "1/3", 0.25], ["F", "12i", 0.0097, 0.3766, 0.6519]], "relaxed_in": "r²SCAN+U (U = 2.4 eV on Ni)", "starting_structure": "a guess, made by putting other elements into a known structure and scaling its cell"}, "ground_state": {"method": "r²SCAN+U", "program": "dft", "energy_above_hull_meV_per_atom": 28, "magnetic_order": "ferromagnetic", "kind_of_order_is_decided_in_this_method": false}, "notes_on_the_results": {"notes": ["Every transition is moved up by 0.88 eV, which makes the least direct gap 5.77 eV, as in HSE06. The band gap in HSE06 is 5.69 eV, and without a phonon or the flip of a spin nothing is absorbed between the two.", "The transition across r²SCAN+U's least direct gap, at Γ, is weak: its Kane energy 2|p|²/m is 0.01 eV, as a mean over polarisations (0.02 across c and 0.00 along c). That is summed over the 4 transitions within about 0.03 eV of the lowest. The first transition at that point whose mean Kane energy is 1 eV or more lies 1.72 eV higher.", "Direct absorption that is under 1 per μm, but can still matter in a thick piece, begins at the least direct gap of 5.77 eV.", "The polarisations' onsets lie close together: their spread, from where one reaches 1 per μm to where all do, is 0.04 eV.", "Up to 13 eV, the mean ε₂, smoothed by 0.1 eV, has peaks of 1.5 at 8.4 eV, 1.7 at 9.0 eV and 1.2 at 11.1 eV.", "The remaining notes are on the crystal's structure and ground state.", "The magnetic order is undecided, since the lowest states are too close to rank with confidence."]}, "run_times": {"this_property": ["HSE06 single point (18 atoms, 32 k-points, spin-polarised): 39 s on 16 vCPUs (Intel Xeon).", "r²SCAN+U single point with independent-particle optics (18 atoms, 196 k-points, 154 bands, k·p interpolation between the k-points, spin-polarised): 68 s on 16 vCPUs (Intel Xeon).", "r²SCAN+U single point with independent-particle optics (18 atoms, 196 k-points, 1 k-point for the optics, 47 empty bands, spin-polarised): 32 s on 16 vCPUs (Intel Xeon).", "Together these used 37 vCPU-minutes."]}}